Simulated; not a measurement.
{"formula": "Si2ON2", "space_group": "Cmc2_1", "property": "a dopant's or impurity's charge states, levels and formation energy", "of": {"defect": "As on O's site"}, "series": ["Guests on O's site in Si2ON2 (Cmc2_1)", "As on O's site in different crystals"], "results": {"r²SCAN": {"method": {"name": "r²SCAN supercell at one k-point, searched from several starting structures in PBEsol, corrected for its size, and set against HSE06's band edges, with the energies of the states that are stable or nearly so from a larger supercell of 160 atoms", "program": "VASP 6.6.1 for the supercells and the alignment of the band edges, and our DFT code for the host's permittivities, gap in HSE06 and competing phases, with our own scripts for the search, the relaxations and the size correction", "known_error": "As it's run here, 23 levels of single acceptors were 0.20 eV from measured ones on average, or 48% of their mean depth, and mostly too deep. It gave no value for 1 more, which may be the harder ones. The tests of the method as it's run here weren't blind: the calculation, and our rules for which values count, were refined after results on those cases had been seen, though nothing was fitted to them. With earlier builds and no larger supercell, a blind test missed our pass mark on 15 acceptors, whose depths were 0.20 eV from measured ones on average (75% of the mean depth), and mostly too large. Formation energies were checked only for 8 interstitial 3d metals in Si, and were 0.43 eV (16%) from measured ones on average, and mostly too low.", "formation_energies": "They are VASP's, all lowered by 0.12 eV, which is our DFT code's difference from it on single points at a charge of −1, each with its own elements. That is because VASP's PAW files here are lighter."}, "values": {"host_band_gap_in_HSE06_eV": 6.62, "stable_charges": [3, 2, 1, 0, -1], "transition_levels": [{"charges": "+3/+2", "above_valence_band_eV": 0.42, "below_conduction_band_eV": 6.2}, {"charges": "+2/+1", "above_valence_band_eV": 0.88, "below_conduction_band_eV": 5.73}, {"charges": "+1/0", "above_valence_band_eV": 1.43, "below_conduction_band_eV": 5.19}, {"charges": "0/-1", "above_valence_band_eV": 3.25, "below_conduction_band_eV": 3.37}], "formation_energy_with_fermi_level_at_valence_band_top_eV": {"+3": 0.11, "+2": 0.53, "+1": 1.41, "0": 2.83, "-1": 6.08}, "formation_energy_with_fermi_level_in_mid_gap_eV": 2.78, "growth_for_these_energies": {"favours_the_defect": "most", "chemical_potentials_from_elements_at_0_K_eV": {"As": 0.0, "O": -4.5}, "in_equilibrium_with": ["solid SiAs₂ from the Materials Project", "solid Si₃N₄ from the Materials Project"]}, "unpaired_electrons": {"+3": 0, "+2": 1, "+1": null, "0": 1, "-1": 0}}, "bader_charges": {"method": "Bader's partition of r²SCAN's density in our DFT code, on VASP's structures and spins, in units of e. They are usually much smaller than formal charges.", "by_the_cell's_charge": {"+3": {"guest": 0.65, "atom_that_it_replaces": -1.7, "nearest_neighbours": [{"element": "Si", "count": 1, "mean_charge": 2.82, "in_the_perfect_crystal": 3.26}, {"element": "O", "count": 1, "mean_charge": -1.66, "in_the_perfect_crystal": -1.7}, {"element": "N", "count": 2, "mean_charge": -2.2, "in_the_perfect_crystal": -2.41}]}, "+2": {"guest": 0.12, "atom_that_it_replaces": -1.7, "nearest_neighbours": [{"element": "Si", "count": 1, "mean_charge": 2.85, "in_the_perfect_crystal": 3.26}, {"element": "N", "count": 2, "mean_charge": -2.27, "in_the_perfect_crystal": -2.41}]}, "+1": {"guest": -0.71, "atom_that_it_replaces": -1.7, "nearest_neighbours": [{"element": "Si", "count": 2, "mean_charge": 3.01, "in_the_perfect_crystal": 3.26}, {"element": "N", "count": 1, "mean_charge": -2.21, "in_the_perfect_crystal": -2.41}]}, "0": {"guest": -1.11, "atom_that_it_replaces": -1.7, "nearest_neighbours": [{"element": "Si", "count": 2, "mean_charge": 2.96, "in_the_perfect_crystal": 3.26}]}, "−1": {"guest": -1.62, "atom_that_it_replaces": -1.7, "nearest_neighbours": [{"element": "Si", "count": 2, "mean_charge": 2.87, "in_the_perfect_crystal": 3.26}]}}}, "second_code": {"method": "Our DFT code repeated the stable states in r²SCAN as single points on VASP's structures and spins, with its own PAW files and its own energies of the elements. It then searched each for a lower electronic state, with the spin free and the atoms held. The structures, the band edges, any change in a larger supercell and any hydrogen-like estimate are taken from the first calculation, so those aren't checked.", "levels_above_valence_band": {"(+3/+2)": {"VASP_eV": 0.42, "dft_eV": 0.45, "difference_as_percent_of_the_gap": 0.5}, "(+2/+1)": {"VASP_eV": 0.88, "dft_eV": 0.9, "difference_as_percent_of_the_gap": 0.2}, "(+1/0)": {"VASP_eV": 1.43, "dft_eV": 1.44, "difference_as_percent_of_the_gap": 0.2}, "(0/−1)": {"VASP_eV": 3.25, "dft_eV": 3.25, "difference_as_percent_of_the_gap": -0.1}}, "formation_energy_from_the_elements_in_mid_gap": {"VASP_eV": 7.39, "dft_eV": 7.28, "difference_as_percent": -1.6}, "search_by_charge": {"+3": "It found no state more than 0.05 eV lower.", "+2": "It found no state more than 0.05 eV lower.", "+1": "It found no state more than 0.05 eV lower.", "0": "It found no state more than 0.05 eV lower.", "−1": "It found no state more than 0.05 eV lower."}}, "g0w0": {"method": "Our DFT code ran G₀W₀ from r²SCAN, without spin–orbit coupling, on the host's own cell, with a k-mesh of 3×3×3, and on the defect's closed shells, with the supercell's 80 sites and one k-point. A closed shell's quasiparticle gives the level with the atoms held, and our own code corrects that for the cell's size, taking its charge as a point. VASP's energy of the relaxation that follows is added where an electron leaves, and subtracted where one arrives. A level that takes several electrons at once is the mean of its steps. These levels weren't converged in the cell's size or checked against measurements, and a d or f level can depend strongly on the functional from which G₀W₀ starts.", "host's_gap_eV": 7.62, "levels": {"(+3/+2)": {"r²SCAN's_level_as_percent_of_HSE06's_gap": 6, "G₀W₀'s_level_above_its_valence_band_eV": 0.94, "as_percent_of_its_gap": 12, "steps": [{"from_charge": 3, "to_charge": 2, "G₀W₀'s_level_with_the_atoms_held_eV": 3.1, "r²SCAN's_relaxation_energy_eV": 2.15, "change_in_a_larger_supercell_eV": -0.01}]}, "(+2/+1)": {"r²SCAN's_level_as_percent_of_HSE06's_gap": 13, "G₀W₀'s_level_above_its_valence_band_eV": 1.05, "as_percent_of_its_gap": 14, "steps": [{"from_charge": 1, "to_charge": 2, "G₀W₀'s_level_with_the_atoms_held_eV": -0.11, "r²SCAN's_relaxation_energy_eV": 1.12, "change_in_a_larger_supercell_eV": 0.05}]}, "(+1/0)": {"r²SCAN's_level_as_percent_of_HSE06's_gap": 22, "G₀W₀'s_level_above_its_valence_band_eV": 1.94, "as_percent_of_its_gap": 25, "steps": [{"from_charge": 1, "to_charge": 0, "G₀W₀'s_level_with_the_atoms_held_eV": 3.72, "r²SCAN's_relaxation_energy_eV": 1.73, "change_in_a_larger_supercell_eV": -0.05}]}, "(0/−1)": {"r²SCAN's_level_as_percent_of_HSE06's_gap": 49, "G₀W₀'s_level_above_its_valence_band_eV": 3.89, "as_percent_of_its_gap": 51, "steps": [{"from_charge": -1, "to_charge": 0, "G₀W₀'s_level_with_the_atoms_held_eV": 3.31, "r²SCAN's_relaxation_energy_eV": 0.64, "change_in_a_larger_supercell_eV": -0.05}]}}}}, "HSE06": {"method": {"name": "HSE06 supercell at one k-point, with the atoms relaxed from where r²SCAN left them after a search in PBEsol, and corrected for its size, with r²SCAN's changes of energy in a larger supercell of 160 atoms", "program": "Our DFT code, after the semilocal runs in VASP 6.6.1, with our own scripts for the search, the relaxations and the size correction", "known_error": "As it's run here, 22 levels of single acceptors were 0.12 eV from measured ones on average, or 29% of their mean depth. It gave no value for 2 more, which may be the harder ones. The tests of the method as it's run here weren't blind: the calculation, and our rules for which values count, were refined after results on those cases had been seen, though nothing was fitted to them."}, "values": {"host_band_gap_eV": 6.6, "stable_charges": [3, 2, 1, 0, -1], "transition_levels": [{"charges": "+3/+2", "above_valence_band_eV": 0.54, "below_conduction_band_eV": 6.06}, {"charges": "+2/+1", "above_valence_band_eV": 0.76, "below_conduction_band_eV": 5.83}, {"charges": "+1/0", "above_valence_band_eV": 1.39, "below_conduction_band_eV": 5.2}, {"charges": "0/-1", "above_valence_band_eV": 3.17, "below_conduction_band_eV": 3.43}]}}, "DD-RSH-CAM": {"method": {"name": "DD-RSH-CAM supercell at one k-point, with the atoms relaxed from where r²SCAN left them after a search in PBEsol, and corrected for its size, with r²SCAN's changes of energy in a larger supercell of 160 atoms", "program": "Our DFT code, after the semilocal runs in VASP 6.6.1, with our own scripts for the search, the relaxations and the size correction", "known_error": "As it's run here, 20 levels of single acceptors were 0.53 eV from measured ones on average, or 122% of their mean depth, and mostly too deep. We count that as a miss. It gave no value for 4 more, which may be the harder ones. The tests of the method as it's run here weren't blind: the calculation, and our rules for which values count, were refined after results on those cases had been seen, though nothing was fitted to them."}, "values": {"host_band_gap_eV": 8.13, "stable_charges": [3, 2, 1, 0, -1], "further_charges_may_be_stable": true, "transition_levels": [{"charges": "+3/+2", "above_valence_band_eV": 1.52, "below_conduction_band_eV": 6.61}, {"charges": "+2/+1", "above_valence_band_eV": 1.77, "below_conduction_band_eV": 6.35}, {"charges": "+1/0", "above_valence_band_eV": 2.25, "below_conduction_band_eV": 5.88}, {"charges": "0/-1", "above_valence_band_eV": 4.23, "below_conduction_band_eV": 3.9}], "capture_of_a_carrier": {"charge_before": -1, "captures": "hole", "zero_phonon_line_eV": 4.23, "relaxation_energy_eV": 0.77, "mean_phonon_energy_meV": 88, "huang_rhys_factor": null, "classical_barrier_to_nonradiative_capture_eV": 3.86, "emission_peak_if_radiative_eV": 3.45, "emission_width_at_300_K_eV": 0.63}}}}, "formation_energy_from_the_elements_in_mid_gap": {"about": "The guest comes from its element at 0 K, and any atom that it replaces returns to its own, so no compound limits their chemical potentials. The Fermi level is in the middle of HSE06's gap, and each method has its own lowest charge there. The elements have r²SCAN's structures and magnetic orders in each method, but for weak moments and moves worth under 0.05 eV, and any change that r²SCAN found in a larger supercell is added in each. Unless it's noted otherwise, the r²SCAN and rev-vdW-DF2 values are VASP's, shifted by our DFT code's difference from it on single points in r²SCAN. The HSE06 value comes from the same code and supercells as its levels, with no dispersion forces. The rev-vdW-DF2 value comes from single points in VASP on r²SCAN's structures and spins, at each charge within 0.5 eV of the lowest in r²SCAN. HSE06's and rev-vdW-DF2's formation energies haven't been checked against measurements.", "r²SCAN": {"program": "VASP, shifted towards our DFT code", "charge": -1, "energy_eV": 7.28}, "HSE06": {"program": "our DFT code", "charge": -1, "energy_eV": 7.19, "by_charge_with_fermi_level_at_valence_band_top_eV": {"+3": 4.63, "+2": 5.16, "+1": 5.93, "0": 7.32, "−1": 10.49}}, "rev-vdW-DF2": {"program": "VASP, shifted towards our DFT code", "charge": -1, "energy_eV": 6.87}, "agreement": {"on_the_sign": "they agree", "spread_eV": 0.41, "spread_as_percent_of_the_mean_size": 6}}, "explaining_quantities": {"about": "These are for the first supercell, and the charges that came out stable, except those whose energy is only an estimate. Each functional relaxes from the last one's structure, and stops once it's predicted to gain under 8 meV more (16 in r²SCAN, after its first step), so distances may be a few hundredths of an Å off its own minimum, or still the last one's. One k-point can split bonds that should be equal, by as much as 6% for a soft centre in a narrow gap, and so a splitting of that size doesn't show a real distortion. A guest's move off its site may be false too. Orbitals are Kohn–Sham ones at the supercell's one k-point, which misses the band edges, and count from that functional's own valence-band top with no correction for the cell's charge, so they aren't transition levels. The nearest atoms needn't all be bonded.", "host_band_edges_on_r²SCAN's_structure_with_the_mean_potentials_aligned": {"r²SCAN": {"valence_band_top_eV": 0.0, "conduction_band_bottom_eV": 5.63}, "HSE06": {"valence_band_top_eV": -0.72, "conduction_band_bottom_eV": 5.9}}, "host_static_permittivity_in_r²SCAN_principal_values": [5.4, 6.1, 6.5], "r²SCAN": {"moments_and_shares": "within VASP's atomic spheres", "nearest_atoms_of_the_replaced_atom_Å": {"Si": [1.62, 1.63]}, "by_charge": {"+3": {"nearest_atoms_Å": {"N": [2.14, 2.2], "Si": [2.44], "O": [2.48]}, "guest_off_its_site_Å": 2.05, "largest_move_of_a_host_atom_Å": 0.55, "the_cell's_moment_μB": 0, "highest_filled_orbital": {"eV": -0.12, "percent_on_the_guest": 34}, "lowest_empty_orbital": {"eV": 2.71, "percent_on_the_guest": 53}}, "+2": {"nearest_atoms_Å": {"N": [2.22, 2.6], "Si": [2.41, 2.71]}, "guest_off_its_site_Å": 1.33, "largest_move_of_a_host_atom_Å": 0.31, "the_cell's_moment_μB": 1, "moment_on_the_guest_μB": 0.42, "highest_filled_orbital": {"eV": 0.04, "percent_on_the_guest": 52}, "lowest_empty_orbital": {"eV": 1.68, "percent_on_the_guest": 75}}, "+1": {"is_settled": false, "nearest_atoms_Å": {"Si": [2.21, 2.27], "N": [2.48]}, "guest_off_its_site_Å": 1.08, "largest_move_of_a_host_atom_Å": 0.4, "the_cell's_moment_μB": 0, "highest_filled_orbital": {"eV": 0.24, "percent_on_the_guest": 29}, "lowest_empty_orbital": {"eV": 2.13, "percent_on_the_guest": 61}}, "0": {"nearest_atoms_Å": {"Si": [2.25, 2.26]}, "guest_off_its_site_Å": 1.03, "largest_move_of_a_host_atom_Å": 0.39, "the_cell's_moment_μB": 1, "moment_on_the_guest_μB": 0.39, "highest_filled_orbital": {"eV": 0.97, "percent_on_the_guest": 65}, "lowest_empty_orbital": {"eV": 2.62, "percent_on_the_guest": 73}}, "-1": {"nearest_atoms_Å": {"Si": [2.2, 2.2]}, "guest_off_its_site_Å": 1.02, "largest_move_of_a_host_atom_Å": 0.41, "the_cell's_moment_μB": 0, "highest_filled_orbital": {"eV": 2.37, "percent_on_the_guest": 73}, "lowest_empty_orbital": {"eV": 6.27, "percent_on_the_guest": 2}}}}, "HSE06": {"moments_and_shares": "Hirshfeld's and Voronoi's, in our DFT code", "nearest_atoms_of_the_replaced_atom_Å": {"Si": [1.62, 1.62]}, "by_charge": {"+3": {"nearest_atoms_Å": {"N": [2.09, 2.13], "Si": [2.41], "O": [2.51]}, "guest_off_its_site_Å": 2.06, "largest_move_of_a_host_atom_Å": 0.59, "the_cell's_moment_μB": 0, "highest_filled_orbital": {"eV": 0.06, "percent_on_the_guest": 38}, "lowest_empty_orbital": {"eV": 3.9, "percent_on_the_guest": 43}}, "+2": {"nearest_atoms_Å": {"N": [2.19, 2.58], "Si": [2.39, 2.7]}, "guest_off_its_site_Å": 1.31, "largest_move_of_a_host_atom_Å": 0.31, "the_cell's_moment_μB": 1, "moment_on_the_guest_μB": 0.73, "highest_filled_orbital": {"eV": 0.16, "percent_on_the_guest": 57}, "lowest_empty_orbital": {"eV": 2.59, "percent_on_the_guest": 67}}, "+1": {"nearest_atoms_Å": {"Si": [2.22, 2.28], "N": [2.45]}, "guest_off_its_site_Å": 1.11, "largest_move_of_a_host_atom_Å": 0.39, "the_cell's_moment_μB": 0, "highest_filled_orbital": {"eV": 0.42, "percent_on_the_guest": 29}, "lowest_empty_orbital": {"eV": 3.23, "percent_on_the_guest": 58}}, "0": {"nearest_atoms_Å": {"Si": [2.23, 2.24]}, "guest_off_its_site_Å": 1.02, "largest_move_of_a_host_atom_Å": 0.38, "the_cell's_moment_μB": 1, "moment_on_the_guest_μB": 0.69, "highest_filled_orbital": {"eV": 1.1, "percent_on_the_guest": 63}, "lowest_empty_orbital": {"eV": 3.45, "percent_on_the_guest": 63}}, "-1": {"nearest_atoms_Å": {"Si": [2.19, 2.19]}, "guest_off_its_site_Å": 1.03, "largest_move_of_a_host_atom_Å": 0.41, "the_cell's_moment_μB": 0, "highest_filled_orbital": {"eV": 2.54, "percent_on_the_guest": 62}, "lowest_empty_orbital": {"eV": 7.22, "percent_on_the_guest": 2}}}}, "DD-RSH-CAM": {"moments_and_shares": "Hirshfeld's and Voronoi's, in our DFT code", "nearest_atoms_of_the_replaced_atom_Å": {"Si": [1.61, 1.61]}, "by_charge": {"+3": {"nearest_atoms_Å": {"N": [2.08, 2.09], "Si": [2.38], "O": [2.59]}, "guest_off_its_site_Å": 2.03, "largest_move_of_a_host_atom_Å": 0.65, "the_cell's_moment_μB": 0, "highest_filled_orbital": {"eV": 0.23, "percent_on_the_guest": 43}, "lowest_empty_orbital": {"eV": 5.58, "percent_on_the_guest": 44}}, "+2": {"nearest_atoms_Å": {"N": [2.13], "Si": [2.34]}, "guest_off_its_site_Å": 1.39, "largest_move_of_a_host_atom_Å": 0.45, "the_cell's_moment_μB": 1, "moment_on_the_guest_μB": 0.75, "highest_filled_orbital": {"eV": 0.33, "percent_on_the_guest": 63}, "lowest_empty_orbital": {"eV": 4.36, "percent_on_the_guest": 68}}, "+1": {"nearest_atoms_Å": {"Si": [2.22, 2.3], "N": [2.44]}, "guest_off_its_site_Å": 1.11, "largest_move_of_a_host_atom_Å": 0.41, "the_cell's_moment_μB": 0, "highest_filled_orbital": {"eV": 0.6, "percent_on_the_guest": 36}, "lowest_empty_orbital": {"eV": 4.87, "percent_on_the_guest": 59}}, "0": {"nearest_atoms_Å": {"Si": [2.25, 2.25]}, "guest_off_its_site_Å": 1.05, "largest_move_of_a_host_atom_Å": 0.4, "the_cell's_moment_μB": 1, "moment_on_the_guest_μB": 0.71, "highest_filled_orbital": {"eV": 1.35, "percent_on_the_guest": 66}, "lowest_empty_orbital": {"eV": 5.23, "percent_on_the_guest": 64}}, "-1": {"nearest_atoms_Å": {"Si": [2.18, 2.18]}, "guest_off_its_site_Å": 1.05, "largest_move_of_a_host_atom_Å": 0.44, "the_cell's_moment_μB": 0, "highest_filled_orbital": {"eV": 2.92, "percent_on_the_guest": 64}, "lowest_empty_orbital": {"eV": 8.79, "percent_on_the_guest": 1}}}}}, "structure": {"host": {"relaxed_in": "r²SCAN", "relaxed_by": "our DFT code", "cell": {"a": 8.885, "b": 5.501, "c": 4.856}, "sites": [["Si", "8b", 0.1768, 0.1507, 0], ["O", "4a", 0, 0.2111, 0.0515], ["N", "8b", 0.2182, 0.1241, 0.6551]], "starting_structure": "a measured one from the Crystallography Open Database"}, "defect_in_r²SCAN": {"supercell_vectors_Å": [[8.885, -5.501, 0.0], [-8.885, -5.501, 0.0], [0.0, -5.501, -9.712]], "the_16_nearest_atoms_from_the_guest_by_charge_Å": {"+3": [["N", -1.64, -1.37, -0.15], ["N", -1.81, 1.24, -0.06], ["Si", -1.42, -1.21, 1.59], ["O", 0.46, 2.37, -0.58], ["Si", -2.57, -0.11, -0.97], ["N", 2.42, -1.31, -0.1], ["Si", -1.11, 2.69, -0.9], ["O", 0.4, -2.99, -0.56], ["O", 0.39, -0.85, -3.02], ["Si", 2.54, -1.26, 1.56], ["N", 2.92, 1.43, -0.1], ["N", -2.23, 0.03, 2.37], ["Si", -1.16, -2.92, -0.92], ["Si", -2.44, 1.55, 1.6], ["N", -2.13, 0.03, -2.59], ["Si", 3.33, -0.03, -0.91]], "+2": [["N", -2.21, -0.2, -0.11], ["Si", -1.54, -1.59, -0.95], ["N", 2.58, -0.22, -0.12], ["Si", 2.0, -1.58, -0.93], ["O", 0.13, 2.18, 1.88], ["N", -1.79, 2.52, -0.12], ["Si", -2.72, 1.33, -0.91], ["Si", -2.71, -0.38, 1.59], ["Si", -1.45, 2.42, 1.58], ["N", 2.05, 2.51, -0.12], ["N", -1.77, -1.63, 2.29], ["Si", 1.71, 2.41, 1.57], ["Si", 3.0, 1.32, -0.9], ["Si", 2.99, -0.37, 1.59], ["N", -2.34, 1.13, 2.3], ["N", 2.05, -1.62, 2.29]], "+1, not settled": [["Si", -1.83, -1.1, 0.56], ["Si", 1.86, -1.26, 0.3], ["N", -1.8, -1.21, -1.2], ["N", 2.64, 0.01, 1.15], ["O", 0.05, 2.36, -1.83], ["N", 2.33, -1.46, -1.32], ["N", -2.81, 0.11, 1.23], ["N", -2.49, 1.5, -1.23], ["N", 2.55, 1.36, -1.29], ["Si", 2.96, 1.54, 0.38], ["Si", -2.93, 1.67, 0.44], ["Si", -2.8, 0.0, -2.01], ["O", 0.15, -3.02, -1.74], ["N", -1.96, -2.64, 1.23], ["N", 1.92, -2.75, 1.13], ["N", 2.02, 2.75, 1.15]], "0": [["Si", 1.82, -1.31, -0.22], ["Si", -1.82, -1.31, -0.22], ["N", 2.88, -0.15, 0.53], ["N", -2.88, -0.14, 0.53], ["N", -2.11, -1.53, -1.91], ["N", 2.11, -1.54, -1.91], ["O", 0.0, 2.13, 2.44], ["O", 0.0, 2.12, -2.45], ["Si", 2.99, 1.41, -0.23], ["Si", -2.99, 1.41, -0.23], ["N", 2.01, 2.61, 0.55], ["N", -2.01, 2.61, 0.55], ["N", 2.53, 1.24, -1.89], ["N", -2.54, 1.25, -1.89], ["N", 1.9, -2.86, 0.53], ["N", -1.91, -2.86, 0.53]], "-1": [["Si", 1.73, -1.2, -0.62], ["Si", -1.73, -1.2, -0.62], ["N", 2.9, -0.08, 0.09], ["N", -2.91, -0.08, 0.09], ["O", 0.0, 2.31, 2.1], ["N", -1.99, 2.69, 0.13], ["N", 1.99, 2.7, 0.13], ["N", 1.91, -2.78, 0.11], ["N", -1.91, -2.78, 0.11], ["Si", -2.97, 1.48, -0.64], ["Si", 2.97, 1.48, -0.64], ["N", 2.06, -1.44, -2.32], ["N", -2.06, -1.44, -2.32], ["Si", 2.98, -0.17, 1.8], ["Si", -2.98, -0.18, 1.8], ["Si", 1.57, 2.56, 1.79]]}}}, "notes": {"on all the methods": ["Charges from +3 to −1 were calculated, in a supercell of 80 atoms whose images lie 10.4 Å apart. There, at one mean-value k-point, away from Γ, VASP relaxed 98 defect structures with PBEsol, and then, with r²SCAN, the best at each charge that the defect held. A relaxation stops, often at its first step in the second functional, once it is predicted to gain under 4 meV more in the first or 8 meV in the second (16 after its first step), and that gain is counted. One that runs out of steps may have up to 50 meV left. The size correction (after Kumagai and Oba) uses a static permittivity of 5.4 to 6.5 by axis. Of the structures in PBEsol, 60 began from random distortions, at charges of +3, +2, +1, 0 and −1. Where PBEsol left other forms near the best there, the lowest few were relaxed in r²SCAN too. Last, six in PBEsol began from the best structure of a nearby charge. That stage, with its finds carried to nearby charges, lowered the first supercell's own state by 0.24 eV at +3 and 0.35 eV at +2. Since the first supercell's size can decide between close structures, three more of them, at charges of +2 and +1, were relaxed in r²SCAN in a larger one too. No clearly lower state came of that.", "At a charge of +3 it has moved so far that it is really an interstitial beside a vacancy.", "Only the nearest neighbours are listed, so longer bonds may be left out.", "Every value leaves out spin–orbit coupling, which in r²SCAN hardly changes the host's gap.", "The host was relaxed with its symmetry kept. On a coarser k-mesh that both codes took, VASP's gap with the supercell's PAW files differs from our DFT code's in HSE06 by +0.005 eV (+0.1%), and in DD-RSH-CAM by +0.015 eV (+0.2%).", "DD-RSH-CAM's share of exact exchange comes from the electronic permittivity in r²SCAN, and wasn't made self-consistent. Fitted to the screening in the random-phase approximation on r²SCAN's bands, its inverse range is 1.41 Å⁻¹.", "The search can still miss a lower structure. In 91 settled defects of a random sample, twelve further random starting structures at each charge that they held lowered the least energy at some Fermi level by over 0.1 eV in 11, in r²SCAN's first supercell. The median of those falls was 0.4 eV (17% of the gap), and the largest 1.9 eV. Counting unstable charges too, 27 of 424 states fell by over 0.1 eV. This record's values include no such further random structures.", "At a charge of +3 and +2, the stage with random starts replaced the search's earlier state, for a gain of under 0.5 eV. That earlier state may not have gone on to any larger supercell or hybrid, where it could be the lower. ", "To scale any error here, 0.1 eV is 1.5% of this crystal's gap in HSE06. The tests and other runs of ours that the methods' notes cite mostly used earlier builds of the programs."], "on r²SCAN": ["Aligned by the mean electrostatic potential, HSE06's valence-band top lies 0.72 eV below r²SCAN's, and its conduction-band bottom 0.27 eV above r²SCAN's, whose gap is 5.63 eV with the supercell's settings. Unless it is said below, a deep level stays put while those edges move, so its depth changes by that edge's shift.", "With r²SCAN, VASP also relaxed the states that are stable or nearly so in a larger supercell, of 160 atoms whose images lie 13.2 Å apart, and corrected them likewise. That changed their energies by −0.02 eV at +3, −0.03 eV at +2, +0.02 eV at +1, −0.03 eV at 0 and −0.08 eV at −1. The results include those changes, while the structures and the relaxation that follows a capture are the first cell's. Any other charge takes the change of the nearest one that was repeated. Counting from the valence-band top, the first cell alone gave (+3/+2) at 0.43 eV; (+2/+1) at 0.84 eV; (+1/0) at 1.48 eV; (0/−1) at 3.30 eV.", "Of that relaxation, 0.28 eV is the correction for the cell's size, mostly for the ions' polarisation beyond it. The motion and its forces are only those within the cell. By the forces that set off that motion, the phonons' mean energy is 71 meV. That makes the band 0.60 eV wide at half its height in the cold, and 0.64 eV at 300 K. The two states' parabolas cross 1.6 eV up, which is the classical barrier to capture without light. Any error in HSE06's gap passes into these energies. Stiff modes rule the phonons' mean energy, and far softer ones the atoms' motion, so that Huang–Rhys factor can't be trusted. The electron is taken from its band's edge, though by this method it first traps itself in this crystal, by perhaps 0.17 eV, which would lower the zero-phonon line by as much. In our tests of an earlier version of this method in GaN, emission peaks were 0.15 to 0.9 eV too low, or 4 to 26% of its gap.", "The spin isn't settled, since in the first supercell, with two unpaired electrons the charge of +1 lies only about 0.09 eV higher than with none.", "N₂ and O₂ are taken as no richer than at 1000 K and 1 bar, and all else is at 0 K. With the Fermi level less than 0.53 eV below the conduction-band bottom its energy is below zero, so it would form until it had pushed the Fermi level back.", "The supercell's shape and volume were held, and the strain around this As reaches its images, so the formation energies may be too high or too low.", "The size correction reaches 3.1 eV in the first supercell, so the energy at a charge of +3 and +2 is less sure. The level (+3/+2) lies inside r²SCAN's own valence band, and would leave the gap if it moved with that edge to HSE06's. HSE06 often makes so wide a gap too narrow, by a few tenths of an eV or, in the widest, by over 2 eV, so levels may lie further from one edge or both than is given, and one just inside the true gap may be missed. The edges' error also passes into the formation energies of charged states, and of those with a shallow or localised carrier.", "The chemical potentials rest on energies at 0 K in r²SCAN, by our DFT code, of the elements, the host and any competing phases, each relaxed within its symmetry and searched for lower magnetic states in small cells. Those phases were picked from lists of known and predicted crystals by earlier calculations and learned potentials' estimates, so one may have been missed. Unmeasured cells that seem to be only the host with a little of the guest weren't counted.", "The formation energy depends only on the difference between the two chemical potentials, and other pairs may give the same."], "on HSE06": ["Our DFT code then relaxed the perfect cell and six of the defect's structures in HSE06, on the same lattice. The perfect cell's atoms hardly moved. The valence-band top and the gap of 6.60 eV are HSE06's by our DFT code for the crystal's own cell, whose atoms were relaxed likewise, but on a k-mesh and with its symmetry kept. That narrowed the gap by 0.02 eV.", "At each structure's end our DFT code searched for a lower electronic state, with the net spin free. The atoms were held in that search, so it can miss a state that is lower only once they have moved. For the states that count it found none more than 0.03 eV lower.", "With r²SCAN, VASP also relaxed the states that are stable or nearly so in a larger supercell, of 160 atoms whose images lie 13.2 Å apart, and corrected them likewise. That changed their energies by −0.02 eV at +3, −0.03 eV at +2, +0.02 eV at +1, −0.03 eV at 0 and −0.08 eV at −1. HSE06 wasn't run in that cell, and its energies at those charges are given the same changes. Any other charge takes the change of the nearest one that was repeated.", "Counting from the valence-band top, the study from r²SCAN's energies, in HSE06's gap of 6.62 eV on r²SCAN's structure, has (+3/+2) at 0.42 eV; (+2/+1) at 0.88 eV; (+1/0) at 1.43 eV; (0/−1) at 3.25 eV.", "The defect's own relaxation in HSE06 gained 0.03 eV at +3, 0.01 eV at +2, 0.02 eV at +1, 0.01 eV at 0 and 0.02 eV at −1.", "Of that relaxation, 0.29 eV is the correction for the cell's size, mostly for the ions' polarisation beyond it. The motion and its forces are only those within the cell. By the forces that set off that motion, the phonons' mean energy is 74 meV. That makes the band 0.58 eV wide at half its height in the cold, and 0.61 eV at 300 K. The two states' parabolas cross 2.1 eV up, which is the classical barrier to capture without light. Any error in HSE06's gap passes into these energies. Stiff modes rule the phonons' mean energy, and far softer ones the atoms' motion, so that Huang–Rhys factor can't be trusted. This hybrid's light, as it's calculated here, wasn't checked against measurement.", "The charge +2 is stable by only 0.11 eV, which is within this method's error, so it may not be stable at all. HSE06 often makes so wide a gap too narrow, by a few tenths of an eV or, in the widest, by over 2 eV, so levels may lie further from one edge or both than is given, and one just inside the true gap may be missed."], "on DD-RSH-CAM": ["Our DFT code then relaxed the perfect cell and six of the defect's structures in DD-RSH-CAM, on the same lattice. The perfect cell's atoms moved by up to 0.09 Å, which gained 0.27 eV, and the defect's structures were given the same moves beforehand. The valence-band top and the gap of 8.13 eV are DD-RSH-CAM's by our DFT code for the crystal's own cell, whose atoms were relaxed likewise, but on a k-mesh and with its symmetry kept. That narrowed the gap by 0.09 eV. DD-RSH-CAM's share of exact exchange falls from 100% at short range to 31% at long range, which is the inverse of the crystal's electronic permittivity, and is half way between at 0.3 Å.", "At each structure's end our DFT code searched for a lower electronic state, with the net spin free. The atoms were held in that search, so it can miss a state that is lower only once they have moved. For the states that count it found none more than 0.03 eV lower.", "With r²SCAN, VASP also relaxed the states that are stable or nearly so in a larger supercell, of 160 atoms whose images lie 13.2 Å apart, and corrected them likewise. That changed their energies by −0.02 eV at +3, −0.03 eV at +2, +0.02 eV at +1, −0.03 eV at 0 and −0.08 eV at −1. DD-RSH-CAM wasn't run in that cell, and its energies at those charges are given the same changes. Any other charge takes the change of the nearest one that was repeated.", "As the Fermi level rises through the gap, the defect's charge goes from +3 to +2, then +1, then 0, then −1. (+3/+2) lies 1.52 eV above the valence-band top and 6.61 eV below the conduction-band bottom. (+2/+1) lies 1.77 eV above the valence-band top and 6.35 eV below the conduction-band bottom. (+1/0) lies 2.25 eV above the valence-band top and 5.88 eV below the conduction-band bottom. (0/−1) lies 4.23 eV above the valence-band top and 3.90 eV below the conduction-band bottom.", "Counting from the valence-band top, the study from r²SCAN's energies, in HSE06's gap of 6.6 eV, has (+3/+2) at 0.42 eV; (+2/+1) at 0.88 eV; (+1/0) at 1.43 eV; (0/−1) at 3.25 eV.", "At a charge of −1, it has 2 Si at 2.18 Å, where O had 2 Si at 1.61 Å, and lies 1.1 Å off the site. At a charge of 0, with one unpaired electron and 71% of the atoms' spin on one As, it has 2 Si at 2.25 Å, where O had 2 Si at 1.61 Å, and lies 1.0 Å off the site. At a charge of +2, with one unpaired electron and 75% of the atoms' spin on one As, it has 1 N at 2.13 Å and 1 Si at 2.34 Å, where O had 2 Si at 1.61 Å (of which 1 Si is now 2.87 Å away), and lies 1.4 Å off the site. At a charge of +3, it has 2 N at 2.08 Å and 1 Si at 2.38 Å, where O had 2 Si at 1.61 Å (of which 1 Si is now 3.38 Å away), and lies 2.0 Å off the site.", "The defect's own relaxation in DD-RSH-CAM gained 0.13 eV at +3, 0.13 eV at +2, 0.06 eV at +1, 0.03 eV at 0 and 0.04 eV at −1.", "At a charge of −1 the defect can capture a hole from the valence-band top, which frees 4.23 eV. The atoms then move, by 3.7 amu^½ Å in mass-weighted distance, and give 0.77 eV to phonons, so the emission peaks at 3.45 eV. Of that relaxation, 0.29 eV is the correction for the cell's size, mostly for the ions' polarisation beyond it. The motion and its forces are only those within the cell. By the forces that set off that motion, the phonons' mean energy is 88 meV. That makes the band 0.61 eV wide at half its height in the cold, and 0.63 eV at 300 K. The two states' parabolas cross 3.9 eV up, which is the classical barrier to capture without light. Any error in DD-RSH-CAM's gap passes into these energies. Stiff modes rule the phonons' mean energy, and far softer ones the atoms' motion, so that Huang–Rhys factor can't be trusted. This hybrid's light, as it's calculated here, wasn't checked against measurement.", "In our tests on oxides of Zn, Cd or main-group metals, DD-RSH-CAM's gap was usually wider than the measured one, in nine of them by 0.7 eV on average. So this gap may be too wide, and levels may lie nearer one edge or both than is given.", "No charge more positive than +3 was calculated, though it may reach one, so a level may be missing, and the formation energy too high."]}, "run_times": ["HSE06 single point, with a search for lower states, in our DFT code (80 atoms): 199 s on 8 vCPUs (AMD EPYC).", "HSE06 relaxation, with a search for lower states, in our DFT code (80 atoms): 94 s on 8 vCPUs (AMD EPYC).", "HSE06 band edges of the host in our DFT code (10 atoms): 11 s on 16 vCPUs (AMD EPYC).", "HSE06 relaxation of the host's own cell in our DFT code (10 atoms): 100 s on 8 vCPUs (Intel Xeon).", "HSE06 band edges of the host in our DFT code (10 atoms): 27 s on 8 vCPUs (Intel Xeon).", "HSE06 relaxation, with a search for lower states, in our DFT code, 6 runs (80 atoms): 14 to 22 s each on one H200.", "DD-RSH-CAM single point, with a search for lower states, in our DFT code (80 atoms): 254 s on 8 vCPUs (AMD EPYC).", "DD-RSH-CAM relaxation, with a search for lower states, in our DFT code (80 atoms): 207 s on 8 vCPUs (AMD EPYC).", "DD-RSH-CAM band edges of the host in our DFT code (10 atoms): 16 s on 16 vCPUs (AMD EPYC).", "DD-RSH-CAM relaxation of the host's own cell in our DFT code (10 atoms): 52 s on 8 vCPUs (AMD EPYC).", "DD-RSH-CAM band edges of the host in our DFT code (10 atoms): 79 s on 8 vCPUs (Intel Xeon).", "DD-RSH-CAM relaxation, with a search for lower states, in our DFT code, 6 runs (80 atoms): 20 to 40 s each on one H200.", "HSE06 single point, with a search for lower states, in our DFT code (80 atoms): 14 s on one H200.", "DD-RSH-CAM single point, with a search for lower states, in our DFT code (80 atoms): 19 s on one H200.", "HSE06 single point of a reference in our DFT code, 2 runs (2 atoms): 10 to 57 s each on 8 vCPUs (AMD EPYC).", "r²SCAN single point, with a search for lower states, in our DFT code, 6 runs (80 atoms): 37 to 47 s each on 8 vCPUs (AMD EPYC).", "r²SCAN single point of a reference in our DFT code, 2 runs (2 atoms): 6 to 9 s each on 8 vCPUs (AMD EPYC).", "G₀W₀ of the host in our DFT code (10 atoms): 10 s on 16 vCPUs (AMD EPYC).", "G₀W₀ of a doped supercell in our DFT code, 3 runs (80 atoms): 98 to 103 s each on 16 vCPUs (Intel Xeon)."]}